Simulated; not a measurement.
{"formula": "SrSb2Te4", "space_group": "Cmcm", "property": "a calculation that gave no result", "of": {"calculation": "an absorption spectrum with spin–orbit coupling", "settings": {"gap": "HSE06", "wavelength": 589, "thickness": 500}}, "method": {"name": "an absorption spectrum with spin–orbit coupling, for the crystal as relaxed in r²SCAN+rVV10", "program": "dft"}, "notes": ["The remaining notes are on the crystal's structure and ground state.", "The ground state's two gaps alone don't show whether spin–orbit coupling has inverted the bands.", "Without spin–orbit coupling, a narrow gap in r²SCAN+rVV10 of a compound of Sb, Te, Hg or Tl can be too wide as well as too narrow.", "With spin–orbit coupling a gap in r²SCAN+rVV10 is usually too narrow, unless the bands are inverted, so it needn't be nearer the real one than the gap without."], "structure": {"cell": {"a": 4.39, "b": 14.33, "c": 15.15}, "sites": [["Sr", "4c", 0, 0.1103, 0.25], ["Sb", "8f", 0, 0.3655, 0.0685], ["Te", "4a", 0, 0, 0], ["Te", "4c", 0, 0.4453, 0.25], ["Te", "8f", 0, 0.2728, 0.615]], "relaxed_in": "r²SCAN+rVV10", "starting_structure": "a calculated one from the Alexandria database"}, "ground_state": {"method": "r²SCAN+rVV10", "program": "dft", "energy_above_hull_meV_per_atom": 84, "magnetic_order": "none"}, "notes_on_the_results": {"notes": ["With spin–orbit coupling r²SCAN's bands have no gap, against 0.35 eV without it, and a metal's spectrum with the coupling hasn't been set up here."]}, "run_times": {"this_calculation": ["r²SCAN single point, 2 runs (14 atoms): 13 s (24 k-points) and 25 s (80 k-points) on 4 vCPUs (AMD EPYC).", "r²SCAN single point with band energies (14 atoms, 48 k-points, bands at 70 k-points): 16 s on 16 vCPUs (AMD EPYC).", "r²SCAN single point with band energies, 2 runs (14 atoms, 48 k-points): 18 s (bands at 4 k-points) and 26 s (bands at 15 k-points) on 4 vCPUs (AMD EPYC).", "r²SCAN+SOC single point with band energies (14 atoms, 40 k-points, with a search for the band edges over many further k-points): 22 s on 16 vCPUs (AMD EPYC).", "Together these used 16 vCPU-minutes."]}}